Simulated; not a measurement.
{"formula": "Fe4Ni15Ru", "space_group": "P4/mmm", "property": "magnetic ground state among collinear orders", "method": {"name": "r²SCAN", "program": "dft", "known_error": "On metals of V to Ni other than oxides and halides in our tests, it told rightly whether a magnet has a net moment or is an antiferromagnet in 82 of 96, made strong magnets' net moments 14% too large on average, and gave moments to 13 of 22 that have no magnetic order. Its competing phases and elements may have used any of our builds. Put on one zero, their energies agreed within 0.13 meV per atom in nine of ten, but about one magnetic run in fifty ended in another state."}, "notes": ["The moments are spins alone, and a site's is that within a sphere whose radius is about 0.4 of its atom's shortest bond.", "A label such as Fe1 counts that element's sites, in the structure's order.", "Moments that are too large can reverse the polarisation's sign, as they do in iron.", "r²SCAN puts the magnetic metals Cr, Fe and Co too low in energy beside many of their compounds, so one that has been made can seem unstable, most of all where that element is among its competing phases.", "In our tests r²SCAN made most magnetic metals' net moments too large, a few by over half. A weak moment can be several times too large, and even a large one may not be real."], "caution": "Some of these results are doubtful; see the notes after them.", "values": {"magnetic_order": "ferromagnetic", "kind_of_order_is_decided_in_this_method": true, "net_moment_μB_per_formula_unit": 25.59, "magnetisation_T": 1.35, "site_moments_μB": {"Fe1": 3.19, "Fe2": 3.2, "Ni1": 0.91, "Ni2": 0.81, "Ni3": 0.83, "Ni4": 0.79, "Ni5": 0.87, "Ni6": 0.81, "Ru": 1.69}, "spin_polarisation_at_fermi_level_percent": -54, "list_of_orders": [{"order": "parallel spins", "energy_meV_per_magnetic_atom": 0}, {"order": "spins opposed in none of the Fe1–Fe2 pairs at 3.49 Å, all of the Fe2–Fe2 pairs at 3.49 Å, none of the Fe1–Fe1 pairs at 3.53 Å and none of the Fe1–Ru pairs at 3.59 Å", "energy_meV_per_magnetic_atom": 22}, {"order": "spins opposed in none of the Fe1–Fe2 pairs at 3.49 Å, all of the Fe2–Fe2 pairs at 3.49 Å, none of the Fe1–Fe1 pairs at 3.53 Å and half of the Fe1–Ru pairs at 3.59 Å", "energy_meV_per_magnetic_atom": 43}, {"order": "spins opposed in all of the Fe1–Fe2 pairs at 3.49 Å, none of the Fe2–Fe2 pairs at 3.49 Å, none of the Fe1–Fe1 pairs at 3.53 Å and none of the Fe1–Ru pairs at 3.59 Å", "energy_meV_per_magnetic_atom": 47}]}, "structure": {"cell": {"a": 3.532, "c": 17.641}, "sites": [["Fe", "2g", 0, 0, 0.2033], ["Fe", "2g", 0, 0, 0.401], ["Ni", "1c", 0.5, 0.5, 0], ["Ni", "2e", 0, 0.5, 0.5], ["Ni", "2h", 0.5, 0.5, 0.2026], ["Ni", "2h", 0.5, 0.5, 0.4009], ["Ni", "4i", 0, 0.5, 0.1037], ["Ni", "4i", 0, 0.5, 0.3019], ["Ru", "1a", 0, 0, 0]], "relaxed_in": "r²SCAN", "starting_structure": "a calculated one from the Alexandria database"}, "ground_state": {"method": "r²SCAN", "program": "dft", "energy_above_hull_meV_per_atom": 22}, "notes_on_the_results": {"notes": ["By their coarse meshes of k-points, the list's energies can be several meV off.", "The polarisation is averaged over about 0.1 eV, and is negative since it favours the minority spin.", "This is the lowest state found from 28 collinear starts. The list's distances and energies, per Fe or Ni or Ru atom, are from rougher runs with fewer k-points, on the structure relaxed from parallel spins. With the two compared states relaxed and with the full k-points, the best other state lies 22 meV per Fe or Ni or Ru atom higher. The list leaves out further states, from +60 up.", "The ground state leaves out spin–orbit coupling, which is strong on Ru, and can change or remove the moments, and with them the order and any gap."]}}